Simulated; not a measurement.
{"formula": "K6H4S", "space_group": "Cmcm", "property": "refractive index and optical absorption", "method": {"name": "r²SCAN+rVV10 by independent particles, moved to HSE06's gap, without excitons, local fields, phonons or spin–orbit coupling", "program": "dft", "known_error": "In our tests on 54 crystals with direct gaps over 1.2 eV, it missed the refractive index measured below the gap by 3% on average, while Abbe numbers were about a quarter too high, and absorption near the edge was often only half the measured."}, "notes": ["The onsets share the error of HSE06's gap. In our tests on 150 semiconductors to which it gave 1 to 4 eV, HSE06 missed the measured gap by 0.3 eV on average, and was up to about 1 eV too narrow in ionic ones.", "The remaining notes are on the crystal's structure and ground state.", "The gap in r²SCAN+rVV10 is typically 20 to 30% too narrow, by our tests."], "values": {"refractive_index_at_long_wavelengths": 1.67, "electronic_permittivity": 2.78, "refractive_index_at_589_nm": 1.72, "refractive_index_at_589_nm_by_polarisation": {"along a": 1.7, "along b": 1.74, "along c": 1.72}, "birefringence_at_long_wavelengths": 0.029, "birefringence_at_589_nm": 0.04, "abbe_number": 16, "onset_of_direct_absorption_at_1_per_μm_eV": 4.11, "onset_above_band_gap_eV": 0.65, "onset_of_direct_absorption_at_10_per_μm_eV": 4.27, "direct_absorption_at_589_nm_per_μm": 0, "efficiency_of_an_ideal_solar_cell_0.5_μm_thick_by_direct_absorption_percent": 0.7}, "structure": {"cell": {"a": 4.215, "b": 13.028, "c": 19.986}, "sites": [["K", "4a", 0, 0, 0], ["K", "4c", 0, 0.1702, 0.25], ["K", "8f", 0, 0.2698, 0.5877], ["K", "8f", 0, 0.4483, 0.1606], ["H", "8f", 0, 0.0917, 0.1242], ["H", "8f", 0, 0.3618, 0.0391], ["S", "4c", 0, 0.8364, 0.25]], "relaxed_in": "r²SCAN+rVV10", "starting_structure": "a calculated one from the Alexandria database"}, "ground_state": {"method": "r²SCAN+rVV10", "program": "dft", "energy_above_hull_meV_per_atom": 34, "magnetic_order": "none"}, "notes_on_the_results": {"notes": ["Every transition is moved up by 0.67 eV, which makes the least direct gap 3.47 eV, as in HSE06. That is also its band gap, to within 0.02 eV.", "The transition across r²SCAN+rVV10's least direct gap, at Γ, is weak: its Kane energy 2|p|²/m is 0.15 eV, as a mean over polarisations (0.45 along a, 0.00 along b and 0.00 along c). That is summed over the 2 transitions within about 0.03 eV of the lowest. The first transition at that point whose mean Kane energy is 1 eV or more lies 0.78 eV higher.", "Direct absorption that is under 1 per μm, but can still matter in a thick piece, begins at the least direct gap of 3.47 eV.", "Some polarisation reaches 1 per μm at 3.49 eV, and at 4.32 eV all of them do, a spread of 0.83 eV. By axis, it is first reached at 3.49 eV along a, 4.19 eV along b and 4.09 eV along c. In between, the strongest absorption falls back to 0.91 per μm, at 4.08 eV.", "Up to 10 eV, the mean ε₂, smoothed by 0.1 eV, has peaks of 2.2 at 4.5 eV, 3.5 at 5.3 eV, 4.2 at 6.5 eV and 1.7 at 8.3 eV."]}, "run_times": {"this_property": ["HSE06 single point with band energies (22 atoms, 20 k-points, bands at 3 k-points): 31 s on 32 vCPUs (Intel Xeon).", "r²SCAN+rVV10 single point with independent-particle optics (22 atoms, 40 k-points, 20-point k-mesh for the optics, 164 bands, k·p interpolation between the k-points): 1.9 min on 4 vCPUs (Intel Xeon).", "r²SCAN+rVV10 single point with independent-particle optics (22 atoms, 40 k-points, 1 k-point for the optics, 44 empty bands): 87 s on 4 vCPUs (Intel Xeon).", "Together these used 30 vCPU-minutes."]}}